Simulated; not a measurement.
{"formula": "PtS", "space_group": "P4_2/mmc", "property": "an insulator's gap by self-consistent GW, the same whatever the starting functional", "method": {"name": "QSGW, starting from the crystal as relaxed in r²SCAN", "program": "VASP 6.6.1; our DFT code", "as_run": ["QSGW, by VASP on top of our DFT code's G₀W₀, on the structure that r²SCAN relaxed in our DFT code, without spin–orbit coupling or phonons. Starting from HSE06, the levels and orbitals are iterated in both G and the screening."], "by_quantity": ["band gap, least direct gap: QSGW"], "in_general": "Quasiparticle self-consistent GW iterates the levels and orbitals until they reproduce themselves, so it doesn't depend on the starting functional. Its screening lacks the attraction between electrons and holes and is too weak, so its gaps were 0.55 eV wider than measured ones on average over 154 crystals (Großmann and colleagues, 2025). Spin–orbit coupling and phonons, which both narrow gaps, are left out. Our DFT code calculates the first step and VASP the further cycles. Our own scripts extrapolate the first step in plane waves and k-points, add the cycles' change, corrected for their coarse mesh, and interpolate onto denser bands."}, "notes": ["QSGW, by VASP on top of our DFT code's G₀W₀, on the structure that r²SCAN relaxed in our DFT code, without spin–orbit coupling or phonons. Starting from HSE06, the levels and orbitals are iterated in both G and the screening.", "Spin–orbit coupling on Pt can narrow the gap by tenths of an eV or more where its p or d states form a band edge, above all a degenerate one."], "structure": {"cell": {"a": 3.495, "c": 6.112}, "sites": [["Pt", "2c", 0, 0.5, 0], ["S", "2e", 0, 0, 0.25]], "relaxed_in": "r²SCAN", "starting_structure": "a measured one from the Crystallography Open Database"}, "values": {"band_gap_by_QSGW_in_eV": 1.75, "least_direct_gap_by_QSGW_in_eV": 1.75}, "notes_on_the_results": {"notes": ["Band gap by QSGW: 1.75 eV, direct, at M. Other k-points, in another valley or along a flat band, lie so near an edge in energy that whether the gap is direct is too close to tell.", "Between the two edge states HSE06 gives a gap of 2.27 eV, one step of GW from it gives 1.89 and QSGW gives 1.75."], "on_the_method": {"caveats": ["The numerical error is about ±0.12 eV, its largest part from the first step's extrapolations."], "uncertainty_of_the_calculation": {"band gap": "0.12 eV"}}}, "run_times": {"this_calculation": ["Our DFT code, G₀W₀@HSE06 quasiparticle energies with their ground state, 2 runs (4 atoms, 194 bands, 100 eV screening cutoff): 76 s (64 k-points) and 3.2 min (128 k-points) on 4 vCPUs (AMD EPYC).", "Our DFT code, G₀W₀@r²SCAN quasiparticle energies with their ground state, 4 runs (4 atoms, 8 k-points): from 7 s (194 bands, 100 eV screening cutoff) to 6.4 min (1,380 bands, 400 eV screening cutoff) on 4 vCPUs (AMD EPYC), summing to 7.6 min.", "Our DFT code, r²SCAN single point with band energies, 2 runs (4 atoms, 294 k-points): 2 s (bands at 21 k-points) and 2 s (bands at 2 k-points) on 4 vCPUs (AMD EPYC)."]}}